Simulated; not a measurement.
{"formula": "LaNpSn6", "space_group": "P4/mmm", "property": "orbital make-up of the electronic states", "method": {"name": "r²SCAN, with Löwdin's projections of the states", "program": "our DFT code", "known_error": "In our tests on 61 crystals, our DFT code and VASP agreed within 0.05 eV on a centre and 1 point on a share nine times in ten, but another choice of orbitals often changes a share by 10 to 60% of itself, and typically moves a centre by 0.1 eV, or by 0.3 for an early metal's d and 0.7 for a metal's p."}, "notes": ["Our DFT code projects the states on free atoms' orbitals, made orthogonal by Löwdin's method, and our own script averages over energy, so counts and shares are approximate.", "A shell's centre is the mean energy of the middle 80% of its filled states, over all its element's atoms, and its marks are the means around their 10% and 90% points. Its count includes its share of the bonds, so a formally empty shell has one too.", "Energies are from the Fermi level, and states are counted down to −12 eV, or −17 for La 5d, Np 6d, Sn 5s and Sn 5p. A shell may have gaps between its marks, so its centre is a mean and needn't be a level. Weight in a distant band can pull a mark far out, and the centre too.", "In reality the 5f states of Np are much changed by spin–orbit coupling and by correlation, which are left out, so their figures are only a rough guide.", "Densities of states are of both spins, and are converged to about 5%, except beside narrow peaks and in dips. Those at the Fermi level are averaged over about 0.1 eV, so beside a steep edge they take in its tail.", "The rest of the states lies in shells that aren't named, such as most elements' outer s, or in no orbital, as between the atoms. Most metals' empty p shells aren't projected on, so their neighbours' counts and shares take in part of that weight.", "The d shells of La and Np are wide enough to take in part of the neighbours' states, so their weight in the filled states and at the Fermi level can be too high.", "The f shell of La is empty in the free atom, so its count is mixed in from other states, and its weight in the filled states and at the Fermi level depends much on the projection.", "These states are calculated without spin–orbit coupling, which would split Sn 5p.", "The remaining notes are on the crystal's structure and ground state.", "A partly filled 5f shell has several states in r²SCAN, and a calculation can end in one that is up to 0.1 eV per atom above the lowest, with another gap and another ranking of the magnetic orders. In our tests, r²SCAN's volumes for metals with moments on uranium, plutonium or americium ran from 6% too small to 15% too large.", "The ground state's moments on neptunium are the spins alone, without the orbital moments that spin–orbit coupling brings. The real moments on neptunium, and their order, may be quite different, and in many such metals they vanish.", "DFT can miss strong correlation in the 5f bands of neptunium, so the real states at the Fermi level may be quite different.", "r²SCAN can give a metal moments that are too large, or that the real one lacks, and can choose the wrong order."], "structure": {"cell": {"a": 4.761, "c": 9.443}, "sites": [["La", "1a", 0, 0, 0], ["Np", "1b", 0, 0, 0.5], ["Sn", "1c", 0.5, 0.5, 0], ["Sn", "1d", 0.5, 0.5, 0.5], ["Sn", "4i", 0, 0.5, 0.2561]], "relaxed_in": "r²SCAN", "starting_structure": "a calculated one from the Open Quantum Materials Database"}, "values": {"filled_shells": {"La 5d": {"electrons_per_atom": 2.4, "centre_eV": -3.0, "lower_mark_eV": -7.5, "upper_mark_eV": -0.7}, "La 4f": {"electrons_per_atom": 0.2, "centre_eV": -1.18, "lower_mark_eV": -4.3, "upper_mark_eV": -0.1}, "Np 6d": {"electrons_per_atom": 2.6, "centre_eV": -3.33, "lower_mark_eV": -7.9, "upper_mark_eV": -0.7}, "Np 5f": {"electrons_per_atom": 4.2, "centre_eV": -1.32, "lower_mark_eV": -1.9, "upper_mark_eV": -0.7}, "Sn 5s": {"electrons_per_atom": 1.5, "centre_eV": -7.12, "lower_mark_eV": -9.6, "upper_mark_eV": -2.6}, "Sn 5p": {"electrons_per_atom": 2.4, "centre_eV": -2.95, "lower_mark_eV": -7.5, "upper_mark_eV": -0.7}}, "states_at_the_fermi_level_per_eV_per_atom": 0.61, "mean_states_per_eV_per_atom_in_ranges_from_the_fermi_level": {"−1.5 to 0 eV": 0.68, "−0.3 to 0 eV": 0.55, "0 to 0.3 eV": 0.63, "0 to 1.5 eV": 0.83}, "shares_at_the_fermi_level_percent": {"Sn 5p": 49, "Np 5f": 17, "Sn 5s": 9, "La 5d": 8, "Np 6d": 8, "La 4f": 4, "the rest": 4}, "states_at_the_fermi_level_per_eV_per_atom_of_its_element": {"La 5d": 0.4, "La 4f": 0.21, "Np 6d": 0.39, "Np 5f": 0.82, "Sn 5s": 0.072, "Sn 5p": 0.4}}, "ground_state": {"method": "r²SCAN", "program": "our DFT code", "energy_above_hull_meV_per_atom": 0, "magnetic_order": "antiferromagnetic"}, "notes_on_the_results": {"notes": ["Within 1.5 eV of the Fermi level the density of states, per eV and atom and averaged over about 0.1 eV, is highest (1.21) at −1.25 eV. Within 1.5 eV of the Fermi level it is lowest (0.32) at −0.50 eV."]}, "run_times": {"this_property": ["Our DFT code, r²SCAN single point with density of states (32 atoms, 72 k-points, 350-point k-mesh for the density of states, spin-polarised): 12 min on 16 vCPUs (Intel Xeon)."]}}